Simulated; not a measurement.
{"formula": "Y3Pd4Si4", "space_group": "Immm", "property": "plasma frequency and Fermi velocity", "method": {"name": "r²SCAN", "program": "The DFT code and BoltzTraP2 26.3.1", "known_error": "In our tests on 28 metals, its plasma frequencies missed the measured ones by 13% in the median and were mostly too high, most of all in the magnets Fe and FeSn, at 1.7 and 2.6 times the measured."}, "notes": ["BoltzTraP2 interpolated the bands from 1235 irreducible k-points. The sums over the Fermi surface are at 300 K, without spin–orbit coupling. The plasma frequency is Drude's, unscreened. All electrons are taken to have one mean free path λ, which isn't calculated. Correlations that make electrons heavier are left out."], "structure": {"cell": {"a": 4.02, "b": 4.179, "c": 24.313}, "sites": [["Y", "2a", 0, 0, 0], ["Y", "4j", 0.5, 0, 0.3541], ["Pd", "4i", 0, 0, 0.2497], ["Pd", "4j", 0.5, 0, 0.0964], ["Si", "4i", 0, 0, 0.4516], ["Si", "4j", 0.5, 0, 0.1942]], "relaxed_in": "r²SCAN", "starting_structure": "a calculated one from the Alexandria database"}, "values": {"plasma_frequency_eV": 4.18, "rms_fermi_velocity_1e5_m_per_s": 4.8, "resistivity_times_mean_free_path_1e-16_ohm_m2": 14.5, "lowest_plasma_frequency_eV": 3.71, "highest_plasma_frequency_eV": 4.65, "resistivity_times_mean_free_path_along_best_axis_1e-16_ohm_m2": 10.7, "resistivity_times_mean_free_path_along_worst_axis_1e-16_ohm_m2": 20.8}, "ground_state": {"method": "r²SCAN", "program": "dft", "energy_above_hull_meV_per_atom": 19, "magnetic_order": "none"}, "notes_on_the_results": {"notes": ["The plasma frequency is 4.65 eV along a, 4.12 along b and 3.71 along c, with a root mean square of 4.18. On their own k-mesh, these sums have 0.54 states per eV and atom at the Fermi level.", "The resistivity times λ is 10.7 × 10⁻¹⁶ Ω m² along a, 15.1 along b and 20.8 along c, with a harmonic mean of 14.5."]}, "run_times": {"this_property": ["r²SCAN single point with band energies, 8 runs (11 atoms, 240 k-points): from 10 s (bands at 86 k-points) to 24 s (bands at 617 k-points) on 16 vCPUs (AMD EPYC), summing to 2.4 min.", "BoltzTraP2, band interpolation and Boltzmann transport, 4 runs (11 atoms): from 6 s (8 bands, 86 irreducible k-points) to 14 s (9 bands, 1,235 irreducible k-points) on 4 vCPUs (AMD EPYC), summing to 35 s.", "Together these used 40 vCPU-minutes."]}}